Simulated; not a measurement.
{"formula": "ZnScCrO4", "space_group": "Imma", "property": "orbital make-up of the electronic states", "method": {"name": "r²SCAN+U (U = 1 eV on Cr), with Löwdin's projections of the states", "program": "our DFT code", "known_error": "In our tests on eleven compounds of Cr to Ni, VASP's U, which acts on other orbitals than our DFT code's, gave the d states 1 to 9 points more of the valence edge, in one made the lowest empty state another band's, and moved the d states' centre up by up to 0.4 eV and the anion's p down by up to 0.6 in the five where those were compared, while another choice of orbitals often changes a share by 10 to 60% of itself."}, "notes": ["Our DFT code projects the states on free atoms' orbitals, made orthogonal by Löwdin's method, and our own script averages over energy, so counts and shares are approximate.", "A shell's centre is the mean energy of the middle 80% of its filled states, over all its element's atoms, and its marks are the means around their 10% and 90% points. Its count includes its share of the bonds, so a formally empty shell has one too.", "What a shell has below the lowest energy that is counted, as in the 2s bands of N, O and F, is left out, so its count can be short.", "In our tests against measurement (in arXiv:1505.05245 and arXiv:2007.11150), r²SCAN put the d states of Zn and Cd 1.6 to 3.2 eV too high.", "Energies are from the valence-band top, and states are counted down to −12 eV, or −17 for Zn 3d. A shell may have gaps between its marks, so its centre is a mean and needn't be a level. Weight in a distant band can pull a mark far out, and the centre too.", "The U lowers the filled states of the shell that it acts on and raises the empty ones, so these figures depend on its size.", "The shares of the highest filled and the lowest empty state are means over any states that are degenerate with them. Those within 0.3 eV can differ, since a flatter band nearby can outweigh that state.", "The rest of the states lies in shells that aren't named, such as most elements' outer s, or in no orbital, as between the atoms. Most metals' empty p shells aren't projected on, so their neighbours' counts and shares take in part of that weight.", "The d shell of Sc is wide enough to take in part of the neighbours' states, so its weight in the filled states can be too high.", "The remaining notes are on the crystal's structure and ground state.", "In our tests on oxides, the gap in r²SCAN with a U missed measured ones by 0.5 eV on average, and was about as often too wide as too narrow.", "r²SCAN+U can choose the wrong magnetic order, or give one to a crystal that really has none."], "structure": {"cell": {"a": 5.943, "b": 6.125, "c": 8.505}, "sites": [["Zn", "4e", 0, 0.25, 0.6229], ["Sc", "4a", 0, 0, 0], ["Cr", "4c", 0.25, 0.25, 0.25], ["O", "8h", 0, 0.0257, 0.2467], ["O", "8i", 0.2356, 0.25, 0.0149]], "relaxed_in": "r²SCAN+U (U = 1 eV on Cr)", "starting_structure": "a calculated one from the Alexandria database"}, "values": {"filled_shells": {"Zn 3d": {"electrons_per_atom": 9.9, "centre_eV": -5.0, "lower_mark_eV": -5.8, "upper_mark_eV": -2.7}, "Sc 3d": {"electrons_per_atom": 1.2, "centre_eV": -3.53, "lower_mark_eV": -5.7, "upper_mark_eV": -1.9}, "Cr 3d": {"electrons_per_atom": 4.1, "centre_eV": -2.04, "lower_mark_eV": -5.0, "upper_mark_eV": -0.2}, "O 2p": {"electrons_per_atom": 5.1, "centre_eV": -3.19, "lower_mark_eV": -5.5, "upper_mark_eV": -1.4}}, "shares_within_0.3_eV_of_the_valence_band_top_percent": {"Cr 3d": 57, "O 2p": 37, "Zn 3d": 2, "Sc 3d": 1, "the rest": 3}, "shares_within_0.3_eV_of_the_conduction_band_bottom_percent": {"Cr 3d": 63, "O 2p": 13, "Sc 3d": 5, "the rest": 19}, "shares_of_the_highest_filled_state_percent": {"Cr 3d": 50, "O 2p": 44, "Zn 3d": 3, "the rest": 3}, "shares_of_the_lowest_empty_state_percent": {"Cr 3d": 64, "O 2p": 8, "the rest": 27}}, "ground_state": {"method": "r²SCAN+U", "program": "our DFT code", "energy_above_hull_meV_per_atom": 35, "magnetic_order": "antiferromagnetic"}, "run_times": {"this_property": ["Our DFT code, r²SCAN+U single point with density of states (28 atoms, 60 k-points, 630-point k-mesh for the density of states, spin-polarised): 88 s on 16 vCPUs (AMD EPYC)."]}}